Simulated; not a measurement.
{"formula": "TiTa2Mn3", "space_group": "P4/mmm", "property": "plasma frequency and Fermi velocity", "method": {"name": "r²SCAN", "program": "The DFT code and BoltzTraP2 26.3.1", "known_error": "In our tests on 28 metals, its plasma frequencies missed the measured ones by 13% in the median and were mostly too high, most of all in the magnets Fe and FeSn, at 1.7 and 2.6 times the measured."}, "notes": ["BoltzTraP2 interpolated the bands from 1416 irreducible k-points. The sums over the Fermi surface are at 300 K, without spin–orbit coupling. The plasma frequency is Drude's, unscreened. All electrons are taken to have one mean free path λ, which isn't calculated. Correlations that make electrons heavier are left out.", "These are the figures of the magnetic order that is given, and can change much with that order.", "The remaining notes are on the crystal's structure and ground state.", "r²SCAN can give a metal moments that are too large, or that the real one lacks, and can choose the wrong order."], "structure": {"cell": {"a": 3.025, "c": 9.049}, "sites": [["Ti", "1a", 0, 0, 0], ["Ta", "2g", 0, 0, 0.3301], ["Mn", "1d", 0.5, 0.5, 0.5], ["Mn", "2h", 0.5, 0.5, 0.1658]], "relaxed_in": "r²SCAN", "starting_structure": "a calculated one from the Alexandria database"}, "values": {"plasma_frequency_eV": 4.78, "rms_fermi_velocity_1e5_m_per_s": 5.13, "resistivity_times_mean_free_path_1e-16_ohm_m2": 12.1, "lowest_plasma_frequency_eV": 4.59, "highest_plasma_frequency_eV": 4.88, "resistivity_times_mean_free_path_along_best_axis_1e-16_ohm_m2": 11.9, "resistivity_times_mean_free_path_along_worst_axis_1e-16_ohm_m2": 12.5, "spin_polarisation_of_current_percent": -16}, "ground_state": {"method": "r²SCAN", "program": "dft", "energy_above_hull_meV_per_atom": 12, "magnetic_order": "ferrimagnetic"}, "notes_on_the_results": {"notes": ["The plasma frequency is 4.88 eV in the ab plane and 4.59 along c, with a root mean square of 4.78.", "The resistivity times λ is 11.9 × 10⁻¹⁶ Ω m² in the ab plane and 12.5 along c, with a harmonic mean of 12.1.", "The mean plasma frequency is 3.11 eV for the majority spin and 3.64 eV for the minority spin, which add in squares. In these sums the two spins have 0.11 and 0.35 states per eV and atom, with root-mean-square velocities of 6.73 and 4.49 × 10⁵ m/s. With one relaxation time, the current's spin polarisation is 16%, in favour of the minority spin."]}, "run_times": {"this_property": ["r²SCAN single point with band energies (6 atoms, 1,024 k-points, bands at 98 k-points, spin-polarised): 22 s on 4 vCPUs (AMD EPYC).", "r²SCAN single point with band energies, 7 runs (6 atoms, 1,024 k-points, spin-polarised): from 10 s (bands at 216 k-points) to 18 s (bands at 708 k-points) on 16 vCPUs (AMD EPYC), summing to 97 s.", "BoltzTraP2, band interpolation and Boltzmann transport, 4 runs (6 atoms, 13 bands): from 10 s (216 irreducible k-points) to 26 s (1,416 irreducible k-points) on 4 vCPUs (AMD EPYC), summing to 63 s.", "Together these used 32 vCPU-minutes."]}}